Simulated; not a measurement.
{"property": "adsorption energy", "adsorbate": "SiH3Cl", "adsorbate_name": "chlorosilane", "adsorbate_formula": "H3ClSi", "surface": "bare Rh(111)", "series": ["Adsorption of the chlorosilanes on bare Rh(111), changing the number of Cl", "Adsorption of SiH3Cl on the close-packed faces of bare metals, changing the metal"], "definition": "The energy of the slab with one adsorbate, less those of the relaxed clean slab and the free adsorbate, so that a negative one means binding. It has no zero-point, thermal or spin–orbit term.", "method": "Plane-wave PAW DFT, with a dipole correction and Gaussian smearing of 0.2 eV, extrapolated to none. r²SCAN+rVV10 relaxed the slabs at a cutoff of 570 eV with a shifted 2×2 mesh, and their energies are single points with a Γ-centred 3×3 mesh. rev-vdW-DF2, vdW-DF2 and RPBE each relaxed the lowest structure and its references again, with no search of its own (so a looser form may be lower in it) and with the slab scaled to its own lattice, at 510 eV (570 for vdW-DF2). The free adsorbate is in a box, at Γ with 0.01 eV of smearing. The DFT code's cutoffs are the middle of a smooth edge, and its single points have its search for lower electronic states. The slab's runs have no spin, though r²SCAN+rVV10 would lower the clean one's free energy at this smearing by 0.10 eV by making it magnetic, which is probably an artefact.", "slab": "The slab was cut from the bulk crystal, with 4 atomic layers. The lowest 2 are held at the bulk's places. Its cell has 64 Rh, and one adsorbate on one side, which is 1.01 per nm².", "search": "The learned potential PET-MAD with D3 and another learned potential proposed poses from 208 starts and 48 further moves. DFT took a few steps in 17 trials, and went on to relax 5. The search was for the whole molecule, and didn't look for its reactions, whose products may lie much lower. Starts were put in contact, so a barrier may lie between the gas and a structure here.", "known_errors": "Against 21 measured energies of atoms, CH₃, CO and NO on late transition metals, most at a higher coverage than ours, r²SCAN+rVV10 failed our check. It missed them by 0.55 eV on average (23% of their mean), always binding too strongly, and changes between like cases by 0.14 eV (38%). The other methods' errors in the energies were 20% in rev-vdW-DF2, 8% in vdW-DF2 and 8% in RPBE. For CO and NO alone r²SCAN+rVV10's error was 51%, and it put CO on another site on 4 of 5 metals where it is measured on top. None of those adsorbates had Cl or Si. Against the RPA on its own structures, on Cu, Ru, Mo and TiN, r²SCAN+rVV10 bound molecules more strongly by 0.42 eV on average (44%, in 38 cases), and atoms and radicals by 0.45 eV (12%, in 17). rev-vdW-DF2 did so by 21% and 13%. In 70 random cases, two searches that were at least as thorough as this one differed by over 0.05 eV in five (by up to 1.2 eV, or about 50%), and in a sixth only one of them found a minimum with the molecule whole. So a lower structure is missed in a few per cent or more. In 25 cases, 1.3 to 2 times the area moved the energy by 0.02 eV on average (1%), and 0.19 at most. On ten metallic faces two more held layers moved CO's and O's energies by 0.06 eV on average (2%), and by 0.13 at most.", "outcome": "No start stayed whole when DFT relaxed it, even one that began with no bond to the surface, so there is no value for the whole adsorbate. The rest is for the lowest product of those starts or of the same at other sites, which needn't be the lowest that there is.", "energy_of_that_product_eV": {"r²SCAN+rVV10": -4.17, "rev-vdW-DF2": -3.73, "vdW-DF2": -2.13, "RPBE": -2.91}, "agreement": "The 4 functionals agree on the sign. They span 2.04 eV, or 49% of r²SCAN+rVV10's value.", "in_r²SCAN+rVV10": {"geometry": {"about": "A bond here is a distance within 0.4 Å of the sum of two covalent radii, or 0.3 Å with H.", "binding": "It is split into ClSi (bonded to the surface's Rh) and 3 × H (bonded to the surface's Rh). Within the adsorbate 3 Si–H bonds opened.", "bonds_to_the_surface": {"adsorbate Si (which had bonds to 1 Cl and 3 H) to surface Rh": {"ang": [2.27, 2.27, 2.27], "bond_index_ICOBI": [0.62, 0.62, 0.62]}, "adsorbate H (which had bonds to 1 Si) to surface Rh": {"ang": [1.77, 1.79, 1.79, 1.87, 1.87, 1.87, 1.87, 1.88, 1.88], "bond_index_ICOBI": [0.28, 0.27, 0.27, 0.22, 0.22, 0.22, 0.22, 0.21, 0.21]}}, "height_of_its_lowest_Si_over_the_outermost_Rh_ang": 1.69, "its_most_changed_bonds_free_and_adsorbed_ang": {"Si–Cl": [[2.053, 2.03]]}, "largest_move_in_the_slab_but_for_H_ang": {"Rh": 0.11}, "shortest_distance_to_its_periodic_images_ang": 5.32}, "rVV10's_term_within_the_whole_eV": -0.39, "bader_charges_e": {"net_on_the_adsorbate's_atoms": 0.49, "at_its_closest_bonds_before_and_after": {"adsorbate Si (which had bonds to 1 Cl and 3 H)": [2.85, 1.77], "adsorbate H (which had bonds to 1 Si)": [-0.68, -0.17], "surface Rh": [-0.06, -0.32]}}, "dipole_of_the_free_adsorbate_debye": 1.23, "work_function_clean_and_covered_eV": [5.23, 5.23], "d_band_centre_of_the_clean_site_from_the_fermi_level_eV": {"Rh": -1.91}, "other_relaxed_structures": [{"binding": "It is split into ClHSi (bonded to the surface's Rh) and 2 × H (bonded to the surface's Rh). Within the adsorbate 2 Si–H bonds opened.", "energy_from_the_same_zero_eV": -3.4}], "structure": {"about": "In Å, from the slab's nearest atom, with z along the outward normal.", "cell_ang": [[10.714, 0.0, 0.0], [-5.357, 9.279, 0.0], [0.0, 0.0, 23.0]], "adsorbate": ["Si -1.38 0.80 1.61", "H 1.30 -0.75 0.94", "H -4.08 -0.76 0.93", "H -1.39 3.92 0.93", "Cl -1.39 0.80 3.64"], "nearest_atoms_of_the_slab": ["Rh 0.00 0.00 0.00", "Rh -2.76 0.00 -0.01", "Rh -1.38 2.39 -0.01", "Rh -2.75 4.69 -0.08", "Rh -5.44 0.04 -0.08", "Rh -0.01 4.69 -0.08", "Rh -4.06 -2.33 -0.08", "Rh 1.31 -2.33 -0.08", "Rh 2.67 0.03 -0.08", "Rh -1.38 6.98 -0.10", "Rh -1.38 -2.34 -0.10", "Rh 1.33 2.36 -0.10", "Rh -4.10 2.37 -0.10", "Rh -1.38 5.43 -2.26", "Rh -5.39 -1.52 -2.26", "Rh -4.04 0.80 -2.25", "Rh -2.71 3.11 -2.25", "Rh -2.71 -1.52 -2.25", "Rh -0.04 3.10 -2.25", "Rh 1.29 0.80 -2.25", "Rh -0.04 -1.52 -2.25", "Rh 2.64 -1.52 -2.26", "Rh -1.38 0.80 -2.23"]}}, "as_the_other_functionals_relaxed_it": {"rev-vdW-DF2": {"lattice_longer_by_percent": 0.6, "bond_from_its_Si_to_Rh_ang": 2.29}, "vdW-DF2": {"lattice_longer_by_percent": 4.3, "bond_from_its_Si_to_Rh_ang": 2.32}, "RPBE": {"lattice_longer_by_percent": 1.7, "bond_from_its_Si_to_Rh_ang": 2.3}}, "orbital_levels_from_the_vacuum_eV": {"about": "An empty level within 1.2 eV of the vacuum is left out.", "r²SCAN+rVV10": {"free_adsorbate": {"highest_filled": -8.0}}}, "runs_below": "They are those on the slab with its adsorbate, and any that ran out of memory. The references' had like inputs, and are left out with their warnings. The first steps were stopped after six on purpose, which the DFT code can call a failure.", "run_times": ["relaxations with a learned potential, and not DFT (69 atoms): 29 s on one shared H100.", "search for poses with the learned potential PET-MAD-S 1.6.0 and D3 (69 atoms): 808 s on 16 vCPUs (AMD EPYC).", "r²SCAN+rVV10 first steps from several poses in the DFT code, 5 runs (69 atoms): 303 to 1,214 s each on 8 vCPUs (AMD EPYC, Intel Xeon).", "r²SCAN+rVV10 relaxation, 5 runs (69 atoms): 346 to 749 s each on 8 vCPUs (AMD EPYC, Intel Xeon).", "r²SCAN+rVV10 single point, 2 runs (69 atoms): 499 to 613 s each on 8 vCPUs (AMD EPYC, Intel Xeon).", "rev-vdW-DF2 relaxation (69 atoms): 209 s on 8 vCPUs (Intel Xeon).", "rev-vdW-DF2 single point (69 atoms): 280 s on 8 vCPUs (Intel Xeon).", "vdW-DF2 relaxation (69 atoms): 156 s on 8 vCPUs (AMD EPYC).", "vdW-DF2 single point (69 atoms): 76 s on 8 vCPUs (AMD EPYC).", "RPBE relaxation (69 atoms): 208 s on 8 vCPUs (Intel Xeon).", "RPBE single point (69 atoms): 202 s on 8 vCPUs (Intel Xeon)."]}